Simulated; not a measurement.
{"formula": "Ba3Sb2O", "space_group": "Pbam", "property": "point defect", "of": {"defect": "N on O's site"}, "method": {"name": "HSE06 supercell at one k-point, with the atoms held where r²SCAN+rVV10 left them after a search in PBEsol, and corrected for its size", "program": "VASP 6.6.1, with our DFT code for the band gap and the permittivities, and pydefect 0.10.1 for the correction"}, "notes": ["Charges from +1 to −1 were calculated, in a supercell of 48 atoms whose images lie 10.2 Å apart. There, at one mean-value k-point, away from Γ, VASP relaxed ten defect structures with PBEsol, and then, with r²SCAN+rVV10, the best at each charge that the defect held. A relaxation stops, often at its first step in the second functional, once it is predicted to gain under 4 meV more in the first or 8 meV in the second, and that gain is counted. One that runs out of steps may have up to 50 meV left. The size correction (after Kumagai and Oba) uses a static permittivity of 15.3 to 17.3 by axis.", "Only the nearest neighbours are listed, so longer bonds may be left out.", "The remaining notes are on the crystal's structure and ground state.", "Without spin–orbit coupling, a narrow gap in r²SCAN+rVV10 of a compound of Sb, Te, Hg or Tl can be too wide as well as too narrow."], "structure": {"cell": {"a": 12.45, "b": 12.689, "c": 5.087}, "sites": [["Ba", "4g", 0.0289, 0.1734, 0], ["Ba", "4g", 0.1812, 0.5157, 0], ["Ba", "4h", 0.2445, 0.7391, 0.5], ["Sb", "4h", 0.0121, 0.3879, 0.5], ["Sb", "4h", 0.1121, 0.9785, 0.5], ["O", "4g", 0.2299, 0.1942, 0]], "relaxed_in": "r²SCAN+rVV10", "starting_structure": "a measured one from the Crystallography Open Database"}, "values": {"host_band_gap_eV": 0.95, "stable_charges": [0, -1], "transition_levels": [{"charges": "0/-1", "above_valence_band_eV": 0.47, "below_conduction_band_eV": 0.48}]}, "ground_state": {"method": "r²SCAN+rVV10", "program": "our DFT code", "energy_above_hull_meV_per_atom": 0, "magnetic_order": "none"}, "notes_on_the_results": {"notes": ["VASP then ran HSE06 on four of the defect's structures and on the perfect cell, with the atoms held. Those are the states that were stable in r²SCAN or might become so, and the hybrid hasn't tested any other charge. The valence-band top is the perfect cell's highest level, moved by r²SCAN's step from its k-point to the true top, and the gap of 1.0 eV is HSE06's by our DFT code. These values leave out spin–orbit coupling, which narrows the ground state's gap by 0.05 eV.", "As the Fermi level rises through the gap, the defect's charge goes from 0 to −1. (0/−1) lies 0.47 eV above the valence-band top and 0.48 eV below the conduction-band bottom. No positive state was found to be stable in the gap.", "Counting from the valence-band top, the study from r²SCAN+rVV10's energies, in the same gap, has (0/−1) at 0.43 eV.", "At a charge of −1, it has 4 Ba at 2.55 to 2.60 Å, where O had 4 Ba at 2.52 to 2.63 Å. At a charge of 0, with one unpaired electron and 76% of the atoms' spin on one N, it has 4 Ba at 2.60 to 2.73 Å, where O had 4 Ba at 2.52 to 2.63 Å."], "on_the_method": {"known_error": "Only two deep acceptors' levels were checked, which were 0.06 and 0.13 eV deeper than measured."}}, "run_times": {"this_property": ["Our DFT code, r²SCAN single point (24 atoms, 12 k-points): 23 s on 4 vCPUs (AMD EPYC).", "Our DFT code, r²SCAN single point (24 atoms, 72 k-points): 17 s on 16 vCPUs (AMD EPYC).", "Our DFT code, r²SCAN single point with band energies, 4 runs (24 atoms, 32 k-points): from 22 s (bands at 34 k-points) to 46 s (bands at 67 k-points) on 16 vCPUs (AMD EPYC), summing to 1.9 min.", "Our DFT code, HSE06 single point with band energies (24 atoms, 8 k-points, bands at 4 k-points): 3.8 min on 32 vCPUs (AMD EPYC).", "Our DFT code, r²SCAN single point with band energies (24 atoms, 32 k-points, bands at 4 k-points): 16 s on 16 vCPUs (AMD EPYC).", "Our DFT code, r²SCAN DFPT Γ-point phonons, permittivity and Born charges with their ground state (24 atoms, 72 k-points, further k-points of its own for the field's response): 7.5 min on 16 vCPUs (AMD EPYC).", "pydefect, finite-size charge corrections, 29 runs: 2 to 5 s each on 4 vCPUs, summing to 78 s.", "Its runs, timed or not, include those on the perfect crystal, and the semilocal search for the defect's structures."]}}